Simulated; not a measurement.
{"formula": "Ta6CrRu", "space_group": "I4/mmm", "property": "relaxed structure and formation energy", "method": {"name": "r²SCAN", "program": "dft", "known_error": "On alloys and other crystals with few anions or none in our tests, it missed measured formation enthalpies by 0.05 eV per atom and volumes by 1.5% on average. Its competing phases and elements may have used any of our builds. Put on one zero, their energies agreed within 0.13 meV per atom in nine of ten, but about one magnetic run in fifty ended in another state."}, "notes": ["A learned potential took the relaxation's first steps, and DFT finished it. No distortion of lower symmetry was looked for, except any that an order of spins or orbitals brings, so the crystal may be unstable against one.", "The values with spin–orbit coupling rest on a further run, with no atom moved. All the others leave it out.", "The hull is built from a list of measured and predicted phases of these elements, in the same method. Most of those were relaxed by a learned potential and then loosely by DFT, which in a few left the potential's cell as it was.", "In our tests the cohesive energies of 22 transition metals missed by 0.4 eV per atom on average, and a compound carries its elements' errors in proportion.", "The states at the Fermi level are averaged over about 0.1 eV.", "A label such as Ta1 counts that element's sites, in the structure's order.", "The formation energy is relative to bcc Ta, antiferromagnetic bcc Cr and hcp Ru.", "Our list of phases has no other structure of this formula, so none was compared.", "r²SCAN puts the magnetic metals Cr, Fe and Co too low in energy beside many of their compounds, so one that has been made can seem unstable, most of all where that element is among its competing phases. In our tests, the formation energies of CoSb, Co₂P, Zr₂Co, HfCo₂, FeGe, FeSi and Cr₃Si lay about 0.1 to 0.2 eV per atom above measured ones, but those of Pt's alloys with Cr or Fe (CrPt₃, FePt, FePt₃ and Fe₃Pt) lay about as far below."], "values": {"formation_energy_eV_per_atom": -0.14, "energy_above_hull_meV_per_atom": 33, "cohesive_energy_eV_per_atom": 7.33, "band_gap_eV": 0.0, "states_at_fermi_level_per_eV_per_atom": 0.57, "unenhanced_sommerfeld_coefficient_mJ_per_K2_per_mol_of_atoms": 1.34, "density_g_per_cm3": 15.49, "volume_Å3_per_atom": 16.6, "magnetic_order": "none", "formation_energy_with_spin_orbit_eV_per_atom": -0.148, "band_gap_with_spin_orbit_eV": 0.0, "states_at_fermi_level_with_spin_orbit_per_eV_per_atom": 0.59, "dimensions_of_bonding": 3, "is_polar": false, "nearest_neighbours_Å": {"Ta–Cr": 2.73, "Ta–Ru": 2.73, "Ta–Ta": 2.82}, "neighbours": {"Ta1": "12 Ta (4 at 2.82, 4 at 2.86 and 4 at 3.18 Å), 1 Cr at 3.26 Å and 1 Ru at 3.32 Å", "Ta2": "2 Cr at 2.73 Å, 2 Ru at 2.73 Å and 10 Ta at 2.82 to 3.49 Å", "Cr": "10 Ta (8 at 2.73 and 2 at 3.26 Å) and 4 Ru at 3.18 Å", "Ru": "10 Ta (8 at 2.73 and 2 at 3.32 Å) and 4 Cr at 3.18 Å"}, "lowest_mixture_of_other_formulas": [{"formula": "Ta5Ru", "space_group": "C2/m", "share_of_atoms": 0.75, "formation_energy_eV_per_atom": -0.229, "structure_is_from": "Alexandria"}, {"formula": "Ta", "space_group": "P-42_1m", "share_of_atoms": 0.125, "formation_energy_eV_per_atom": -0.01, "lies_below_the_elements_reference": true, "structure_is_from": "the Materials Project"}, {"formula": "Cr", "share_of_atoms": 0.125}], "energy_above_that_mixture_meV_per_atom": 33}, "structure": {"cell": {"a": 4.492, "c": 13.161}, "sites": [["Ta", "4e", 0, 0, 0.2474], ["Ta", "8g", 0, 0.5, 0.1175], ["Cr", "2a", 0, 0, 0], ["Ru", "2b", 0, 0, 0.5]], "relaxed_in": "r²SCAN", "before_relaxation": {"source": "a calculated one from the Alexandria database", "space_group": "I4/mmm", "cell": {"a": 4.529, "c": 13.127}, "sites": [["Ta", "4e", 0, 0, 0.2472], ["Ta", "8g", 0, 0.5, 0.1186], ["Cr", "2a", 0, 0, 0], ["Ru", "2b", 0, 0, 0.5]]}}, "notes_on_the_results": {"notes": ["No lower state came from starting with parallel or opposed spins."]}, "run_times": {"relaxation_and_ground_state": ["The learned potential PET-OMat, first guess at the structure, which DFT may not use (8 atoms): 11 s on 4 vCPUs (AMD EPYC).", "r²SCAN single point, 13 runs: from 5 s (8 atoms, 288 k-points, light settings) to 86 s (16 atoms, 128 k-points, spin-polarised, light settings) on 4 vCPUs, summing to 4.5 min.", "r²SCAN single point, 4 runs (16 atoms, spin-polarised, light settings): from 13 s (128 k-points) to 38 s (144 k-points) on 16 vCPUs (AMD EPYC), summing to 80 s.", "r²SCAN relaxation (8 atoms, 288 k-points, 5 steps): 19 s on 4 vCPUs (AMD EPYC).", "r²SCAN relaxation, 3 runs: from 9 s (8 atoms, 800 k-points, 6 steps) to 41 s (16 atoms, 128 k-points, spin-polarised, 7 steps) on 16 vCPUs (AMD EPYC), summing to 88 s.", "r²SCAN single point with band energies (8 atoms, 400 k-points, bands at 172 k-points): 31 s on 4 vCPUs (Intel Xeon).", "r²SCAN single point with density of states (8 atoms, 147 k-points, 1,176-point k-mesh for the density of states): 18 s on 4 vCPUs (AMD EPYC).", "r²SCAN+SOC single point with density of states (8 atoms, 147 k-points, 1,176-point k-mesh for the density of states): 12 s on 16 vCPUs (AMD EPYC).", "Together these used 71 vCPU-minutes."]}}